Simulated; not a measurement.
{"formula": "KRh2As2", "space_group": "I4/mmm", "property": "phonon spectrum", "method": {"name": "harmonic phonons by finite displacements in r²SCAN", "program": "The DFT code for the forces and phonopy 4.13 for the interpolation, with our own scripts for the force constants and sums", "known_error": "In our tests on crystals that r²SCAN makes metals without moments, the entropy at 298 K was typically 2% from the measured one and at worst 13% too low (13 crystals), the highest optical frequency at Γ, without any longitudinal shift, typically 4% and at worst 14% (14), and the zone's boundary wasn't tested."}, "notes": ["The force constants are from frozen waves at 10 distinct wavevectors, on a superlattice that is at least 11 Å across.", "The electrons are smeared by 0.15 eV, which weakens any anomaly that comes from the Fermi surface.", "The sums over the modes are given whether or not the crystal survives to each temperature, and leave out anharmonicity, thermal expansion and the electrons' part.", "The k-points can move a metal's low modes far: in our tests a denser mesh raised one by half in one metal, and made a large imaginary one real in another.", "An instability that the Fermi surface causes between the calculated wavevectors could be missed, as could a weak one to a uniform strain.", "The Debye temperature is that of a Debye spectrum with the same mean frequency, and can lie far from the usual one, which rests on the sound waves.", "The dispersion's lines are in the reciprocal axes of the conventional cell, and run from Γ up to the wave that doubles the primitive cell. A point with * is interpolated, which is least sure for the lowest branches, and can make a real mode imaginary.", "Wavevectors q are in the reciprocal axes of the conventional cell."], "structure": {"cell": {"a": 3.997, "c": 13.425}, "sites": [["K", "2a", 0, 0, 0], ["Rh", "4d", 0, 0.5, 0.25], ["As", "4e", 0, 0, 0.3524]], "relaxed_in": "r²SCAN", "starting_structure": "a calculated one from the Materials Project"}, "values": {"has_imaginary_modes": false, "highest_frequency_cm-1": 278, "optical_frequencies_at_gamma_cm-1": [101, 101, 118, 143, 143, 162, 233, 233, 241, 245, 268, 268], "frequencies_at_zone_boundary_cm-1": {"q = (0, 0, 1)": [30, 30, 49, 92, 92, 113, 145, 145, 163, 232, 232, 238, 248, 268, 268], "q = (1/2, 0, 1/2)": [73, 75, 93, 108, 111, 112, 125, 177, 180, 215, 217, 241, 241, 254, 255], "q = (1/2, 1/2, 0)": [83, 87, 107, 119, 121, 146, 146, 148, 148, 217, 218, 220, 221, 277, 277]}, "dispersion_cm-1": {"(ζ, 0, 0)": {"ζ = 0": [0, 0, 0, 101, 101, 118, 143, 143, 162, 233, 233, 241, 245, 268, 268], "ζ = 1/4*": [36, 61, 86, 100, 110, 111, 134, 156, 161, 231, 233, 235, 238, 257, 268], "ζ = 1/2": [73, 75, 93, 108, 110, 112, 124, 177, 180, 216, 217, 241, 241, 254, 255], "ζ = 3/4*": [44, 68, 77, 93, 113, 117, 136, 156, 160, 230, 233, 234, 238, 257, 269], "ζ = 1": [30, 30, 49, 92, 92, 113, 145, 145, 163, 232, 232, 238, 248, 268, 268]}, "(ζ, ζ, 0)": {"ζ = 0": [0, 0, 0, 101, 101, 118, 143, 143, 162, 233, 233, 241, 245, 268, 268], "ζ = 1/8*": [25, 34, 72, 104, 105, 112, 143, 150, 156, 232, 237, 238, 238, 258, 272], "ζ = 1/4": [50, 63, 107, 107, 113, 123, 143, 147, 166, 227, 228, 230, 233, 251, 276], "ζ = 3/8*": [74, 80, 108, 113, 119, 143, 144, 145, 163, 218, 220, 222, 224, 269, 277], "ζ = 1/2": [83, 87, 107, 119, 121, 146, 146, 148, 148, 217, 218, 220, 221, 277, 277]}, "(0, 0, ζ)": {"ζ = 0": [0, 0, 0, 101, 101, 118, 143, 143, 162, 233, 233, 241, 245, 268, 268], "ζ = 1/4*": [11, 11, 18, 100, 100, 118, 143, 143, 162, 233, 233, 240, 246, 268, 268], "ζ = 1/2": [21, 21, 34, 97, 97, 116, 144, 144, 162, 233, 233, 239, 247, 268, 268], "ζ = 3/4*": [28, 28, 45, 93, 93, 114, 145, 145, 162, 232, 232, 238, 248, 268, 268], "ζ = 1": [30, 30, 49, 92, 92, 113, 145, 145, 163, 232, 232, 238, 248, 268, 268]}}, "density_of_states": {"bin_width_cm-1": 20, "percent_of_modes": [0, 2, 4, 7, 7, 17, 6, 11, 7, 0, 5, 20, 7, 9]}, "mean_frequency_cm-1": 164, "mean_frequency_by_element_cm-1": {"K": 109, "Rh": 174, "As": 182}, "debye_temperature_of_the_mean_frequency_K": 315, "widest_gap_cm-1": 35, "branch_groups": [{"branches": 9, "range_cm-1": [0, 180], "kinetic_energy_percent": {"Rh": 38, "K": 33, "As": 29}}, {"branches": 6, "range_cm-1": [215, 278], "kinetic_energy_percent": {"As": 57, "Rh": 43}}], "zero_point_energy_meV_per_atom": 30.5, "vibrational_free_energy_meV_per_atom": {"50 K": 30, "100 K": 26, "200 K": 6, "298 K": -24, "600 K": -161, "1000 K": -401}, "vibrational_entropy_J_per_K_mol_atoms": {"50 K": 3.8, "100 K": 11.8, "200 K": 25.2, "298 K": 34.3, "600 K": 51.2, "1000 K": 63.8}, "isochoric_heat_capacity_J_per_K_mol_atoms": {"50 K": 7.4, "100 K": 15.9, "200 K": 21.9, "298 K": 23.5, "600 K": 24.6, "1000 K": 24.8}, "isochoric_specific_heat_at_298_K_J_per_g_K": 0.297, "mean_on_site_force_constant_N_per_m": {"K": 28, "Rh": 217, "As": 167}, "rms_displacement_along_one_axis_at_298_K_Å": {"K": 0.135, "Rh": 0.085, "As": 0.09}, "rms_displacement_along_one_axis_at_0_K_Å": {"K": 0.064, "Rh": 0.036, "As": 0.04}, "rms_displacement_by_axis_at_298_K_Å": {"K": {"c": 0.137, "perpendicular to c": 0.134}, "Rh": {"c": 0.11, "perpendicular to c": 0.07}, "As": {"c": 0.098, "perpendicular to c": 0.086}}}, "ground_state": {"method": "r²SCAN", "program": "dft", "energy_above_hull_meV_per_atom": 0, "magnetic_order": "none"}, "notes_on_the_results": {"notes": ["The zone's boundary is listed only where a wave doubles the cell. The softest mode there has 60% of its kinetic energy on Rh and 40% on As, and moves the atoms mostly perpendicular to c."]}, "run_times": {"this_property": ["r²SCAN single point (5 atoms, 1,024 k-points): 18 s on 4 vCPUs (Intel Xeon).", "r²SCAN single point, 35 runs: from 12 s (5 atoms, 1,024 k-points) to 2.2 min (20 atoms, 256 k-points) on 16 vCPUs, summing to 35 min.", "phonopy, phonon spectrum and thermal properties from given force constants (5 atoms): 1 s on 4 vCPUs (AMD EPYC).", "phonopy, phonon density of states from given force constants (5 atoms): 1 s on 4 vCPUs (AMD EPYC).", "phonopy, phonon dispersion from given force constants (5 atoms): 1 s on 4 vCPUs (AMD EPYC).", "Together these used 9.3 vCPU-hours."]}}